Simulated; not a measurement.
{"formula": "IrTe2S6", "space_group": "C2/m", "property": "Mössbauer parameters", "of": {"nucleus": "193Ir"}, "method": {"name": "r²SCAN+rVV10", "program": "dft", "known_error": "These runs use's own PAW data, which differ from the ground state's."}, "notes": ["Spin–orbit coupling is left out, which can move the gradients at and beside Ir and Te. In our tests it moved some heavy elements' by next to nothing, and Bi's in Bi₂Se₃ by over half.", "Where the asymmetry is near 1, the signs and Vzz's axis say little."], "values": {"sites": {"Ir": {"isomer_shift_mm_per_s": -0.53, "quadrupole_splitting_mm_per_s": 0.95, "Vzz_1e21_V_per_m2": 5.46, "asymmetry": 0.91, "Vzz_axis": "at 79° to its shortest bond (to S)"}}}, "structure": {"cell": {"a": 11.667, "b": 3.6, "c": 10.677, "beta": 113.86}, "sites": [["Ir", "2a", 0, 0, 0], ["Te", "4i", 0.3409, 0, 0.6772], ["S", "4i", 0.019, 0, 0.7896], ["S", "4i", 0.3297, 0, 0.3797], ["S", "4i", 0.3546, 0, 0.919]], "relaxed_in": "r²SCAN+rVV10", "starting_structure": "a calculated one from the Alexandria database"}, "ground_state": {"method": "r²SCAN+rVV10", "program": "dft", "energy_above_hull_meV_per_atom": 82, "magnetic_order": "none"}, "notes_on_the_results": {"notes": ["The parameters are for atoms at rest. Velocities are for the γ ray of 73 keV. The splitting has the sign of eQVzz, for the ground level's tabulated quadrupole moment Q of +751 mb (Stone, IAEA, INDC(NDS)-0833, 2021).", "By Löwdin's projections in the DFT code, Ir's d orbitals hold 7.78 electrons, and dxy + dx²−y² − (dxz + dyz)/2 − dz² is −0.06, with z along the axis of Vzz. These counts move charge from anions to cations, so they compare only between sites with like neighbours, and to about 0.03 electron. A positive imbalance makes Vzz more positive, but uneven p orbitals, which aren't counted, often outweigh it.", "The isomer shift is against Ir metal, from the density at the nucleus by a straight line that is fitted to the measured shifts of 7 sites. So few sites make the known error itself unsure, and five of them are complex ions, which we calculated in salts of our own choice."]}, "run_times": {"this_property": ["r²SCAN+rVV10 single point with electric field gradients (9 atoms, 2,100 k-points): 57 s on 16 vCPUs (Intel Xeon).", "r²SCAN+rVV10 single point with electric field gradients on a coarser k-mesh as a check (9 atoms, 972 k-points): 1.8 min on 4 vCPUs (Intel Xeon).", "r²SCAN+rVV10 single point (9 atoms, 480 k-points): 15 s on 16 vCPUs (AMD EPYC).", "Together these used 27 vCPU-minutes."]}}